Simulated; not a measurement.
{"formula": "Na4MgTeO6", "space_group": "C2", "property": "point defect", "of": {"defect": "Sb on Te's site"}, "method": {"name": "HSE06 supercell at one k-point, with the atoms held where r²SCAN left them after a search in PBEsol, and corrected for its size", "program": "VASP 6.6.1, with our DFT code for the band gap and the permittivities, and pydefect 0.10.1 for the correction", "known_error": "Only two deep acceptors' levels were checked, which were 0.06 and 0.13 eV deeper than measured; it binds localised holes less deeply than our study in r²SCAN, by up to 2 eV in the widest gaps."}, "notes": ["Charges from +1 to −1 were calculated, in a supercell of 96 atoms whose images lie 10.9 Å apart. There, at one mean-value k-point, away from Γ, VASP relaxed ten defect structures with PBEsol, and then, with r²SCAN, the best at each charge that the defect held. A relaxation stops, often at its first step in the second functional, once it is predicted to gain under 4 meV more in the first or 8 meV in the second, and that gain is counted. One that runs out of steps may have up to 50 meV left. The size correction (after Kumagai and Oba) uses a static permittivity of 6.8 to 10.8 by axis.", "VASP then ran HSE06 on three of the defect's structures and on the perfect cell, with the atoms held. Those are the states that were stable in r²SCAN or might become so, and the hybrid hasn't tested any other charge. The valence-band top is the perfect cell's highest level, moved by r²SCAN's step from its k-point to the true top, and the gap of 4.6 eV is HSE06's by our DFT code. These values leave out spin–orbit coupling, which hardly changes the ground state's gap.", "This Sb has no valence electron left to give once the defect's charge is −1, so at +1 the further holes are on the host's atoms. Only the nearest neighbours are listed, so longer bonds may be left out.", "The remaining notes are on the crystal's structure and ground state.", "The gap in r²SCAN is typically 20 to 30% too narrow, by our tests."], "caution": "Some of these results are doubtful; see the notes after them.", "structure": {"cell": {"a": 5.449, "b": 9.397, "c": 5.67, "beta": 109.25}, "sites": [["Na", "2a", 0, 0, 0], ["Na", "2a", 0, 0.3177, 0], ["Na", "2a", 0, 0.6637, 0], ["Na", "2b", 0, 0.1597, 0.5], ["Mg", "2b", 0, 0.8273, 0.5], ["Te", "2b", 0, 0.4927, 0.5], ["O", "4c", 0.2001, 0.6477, 0.7077], ["O", "4c", 0.225, 0.4811, 0.296], ["O", "4c", 0.2361, 0.351, 0.709]], "relaxed_in": "r²SCAN", "starting_structure": "a guess, made by putting other elements into another crystal's structure, and relaxing or resizing it with learned potentials"}, "values": {"host_band_gap_eV": 4.6, "stable_charges": [1, 0, -1], "further_charges_may_be_stable": true, "transition_levels": [{"charges": "+1/0", "above_valence_band_eV": 0.8, "below_conduction_band_eV": 3.8}, {"charges": "0/-1", "above_valence_band_eV": 1.34, "below_conduction_band_eV": 3.26}]}, "ground_state": {"method": "r²SCAN", "program": "our DFT code", "energy_above_hull_meV_per_atom": 0, "magnetic_order": "none"}, "notes_on_the_results": {"notes": ["As the Fermi level rises through the gap, the defect's charge goes from +1 to 0, then −1. (+1/0) lies 0.80 eV above the valence-band top and 3.80 eV below the conduction-band bottom. (0/−1) lies 1.34 eV above the valence-band top and 3.26 eV below the conduction-band bottom.", "Counting from the valence-band top, the study from r²SCAN's energies, in the same gap, has (0/−1) at 2.01 eV. That study's energy at a charge of 0 isn't plain r²SCAN's, whose self-interaction tends to spread a carrier. The trapped hole's energy is taken from its orbital, as calculated in the same structure without that carrier.", "At a charge of −1, it has 6 O at 2.02 Å, where Te had 6 O at 1.96 Å. At a charge of 0, with one unpaired electron and 92% of the atoms' spin on two O, it has 6 O at 1.97 to 2.04 Å, where Te had 6 O at 1.96 Å. At a charge of +1, it has 6 O at 1.93 to 2.12 Å, where Te had 6 O at 1.96 Å, and lies 0.4 Å off the site, and two O have formed a bond of 1.56 Å.", "With self-interaction taken out, the study in r²SCAN traps a hole 2.01 eV from the valence-band top, at a charge of 0. Methods can differ by half an eV or more on such a carrier, even on one structure.", "No starting structure put a second hole into the first one's distortion, so a state with two may lie lower than any here, which would deepen its level or add one.", "In the study in r²SCAN, the last hole at a charge of +1 is bound hardly more deeply, if at all, than one that traps itself in the perfect crystal, which gains 1.04 eV with its self-interaction avoided. So it may belong or pass to the host, and that charge may not be stable. HSE06 often makes so wide a gap too narrow, by a few tenths of an eV or, in the widest, by over 2 eV, so levels may lie further from one edge or both than is given, and one just inside the true gap may be missed.", "Another form of this crystal is 1 meV per atom lower, so this one may be unstable to a distortion that this supercell can't hold."]}, "run_times": {"this_property": ["Our DFT code, r²SCAN single point (12 atoms, 84 k-points): 12 s on 4 vCPUs (Intel Xeon).", "Our DFT code, HSE06 single point with band energies (12 atoms, 36 k-points, bands at 1 k-point): 48 s on 16 vCPUs (Intel Xeon).", "Our DFT code, r²SCAN single point with band energies (12 atoms, 135 k-points, bands at 4 k-points): 17 s on 4 vCPUs (Intel Xeon).", "Our DFT code, r²SCAN DFPT Γ-point phonons, permittivity and Born charges with their ground state (12 atoms, 84 k-points, further k-points of its own for the field's response): 41 s on 16 vCPUs (Intel Xeon).", "pydefect, finite-size charge corrections, 18 runs: 1 to 2 s each on 4 vCPUs, summing to 35 s.", "Its runs, timed or not, include those on the perfect crystal, and the semilocal search for the defect's structures."]}}